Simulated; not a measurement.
{"formula": "SnS2", "space_group": "P-3m1", "property": "the gap's shift by zero-point motion and by warming, and its slope", "method": {"name": "the gap with temperature, starting from the crystal as relaxed in r²SCAN+rVV10", "program": "VASP 6.6.1; our DFT code; the learned potential PET-OMAD", "settings": {"functional": "r2SCAN"}, "run_in": "r²SCAN", "in_general": "Second-order perturbation theory (Allen, Heine and Cardona, non-adiabatic) shifts the ground state's band edges by PBEsol's or r²SCAN's harmonic phonons, corrected for long polar waves. Thermal expansion comes from a learned potential, which relaxes the crystal itself, and its effect from the ground state's method. Anharmonicity, spin–orbit coupling and excitons are omitted. PBE's zero-point shifts mostly lie within 25% of measured ones (Miglio and others, 2020), and slopes are usually too gentle. A run that names no functional takes r²SCAN where the tool allows that for the crystal, and otherwise PBEsol. In our tests on 15 crystals, r²SCAN's zero-point shifts were 40% over measured ones at the median. PBEsol's shifts are ABINIT's or Quantum ESPRESSO 7.5's, with our own pseudopotentials. r²SCAN's are VASP's, from displaced supercells. Our scripts join the sums and work out α, the expansion, supercells' force constants and, outside ABINIT, the longest waves."}, "caution": "Some of these results are doubtful; see the notes after them.", "structure": {"cell": {"a": 3.661, "c": 5.965}, "sites": [["Sn", "1a", 0, 0, 0], ["S", "2d", "1/3", "2/3", 0.2455]], "relaxed_in": "r²SCAN+rVV10", "starting_structure": "a measured one from the Crystallography Open Database"}, "values": {"zero-point_shift_of_the_gap_with_r²SCAN's_phonons_in_meV": null, "shift_of_the_gap_at_300_K_from_the_static_crystal's_with_r²SCAN's_phonons_in_meV": null, "change_of_the_gap_with_temperature_near_300_K_with_r²SCAN's_phonons_in_meV/K": null, "change_of_the_gap_with_temperature_near_300_K_at_a_fixed_lattice_with_r²SCAN's_phonons_in_meV/K": null, "zero-point_shift_of_the_gap_at_a_fixed_lattice_with_r²SCAN's_phonons_in_meV": null, "shift_of_the_gap_at_300_K_at_a_fixed_lattice_with_r²SCAN's_phonons_in_meV": null, "band_gap_at_300_K_with_r²SCAN's_phonons_in_eV": null, "Fröhlich_coupling_α_of_the_more_strongly_coupled_carrier_with_r²SCAN's_phonons": null}, "notes_on_the_results": {"notes": ["The gap with temperature, by the non-adiabatic theory of Allen, Heine and Cardona in VASP, with r²SCAN's electrons and harmonic phonons in the ground state's own cell: not settled. In r²SCAN a phonon branch is imaginary or nearly so between the wave vectors that were calculated. Either the crystal is close to a distortion or the interpolation fails, and harmonic averages can't be trusted. What was calculated follows, but may be far off, and counts as no value. Between the ground state's band edges this calculation has a gap of 1.77 eV.", "At a fixed lattice, zero-point motion moves the valence edge (at a point near k = (0.09, 0.09, 0)) by +87 meV and the conduction edge (at a point near k = (0, 0.47, 0.31)) by −63, and so the gap by −151. At 300 K these are +154, −107 and −261 meV.", "For comparison, the long-range field of polar phonons alone would bind a hole by 64 meV (α = 1.7, with ⟨√m⟩² = 1.6 electron masses), and an electron by 33 meV (α = 0.9, with ⟨√m⟩² = 0.49 electron masses). That is Fröhlich's αħω, with ε∞ = 6.7, ε₀ = 13.2 and a mean polar phonon of 37 meV. The Born charges and ε∞ are by perturbation theory in our DFT code, with r²SCAN.", "The phonons' mean energy is 26 meV. The atoms' root mean square displacements along one axis at 0 and 300 K are, in pm: S 5.1 and 10.5; Sn 3.9 and 10.4.", "The thermal expansion is left out, since in the learned potential PET-OMAD, which relaxes the structure in place of DFT, some modes change so steeply with strain that the approximation fails by 300 K, as it does near a soft mode or in a very anharmonic crystal. Taken at face value it gives a mean linear coefficient of 50.2 × 10⁻⁶/K.", "Without the expansion there are no totals. At a fixed lattice, the gap changes by −0.578 meV/K near 300 K. None of these shifts is settled.", "The phonons were calculated in one supercell, of 108 atoms and with one wave vector for its electrons, and interpolated to a mesh of 42×42×20, with a correction for longer polar waves. Halving that mesh moves the shifts at 0 and 300 K by 4 and 7 meV, and the slope by 0.03 meV/K. The sum's broadening, of 20 meV, makes the polar phonons' part of the slope a tenth or two too steep. Some phonons come out imaginary or next to zero from the interpolation, and the imaginary ones are left out.", "In a first supercell, of 54 atoms, a phonon branch came out imaginary or nearly so between the calculated wave vectors, so the run was repeated in one of 108 atoms, whose result this is. The first supercell's shifts at a fixed lattice, at 0 and 300 K, were −152 and −289 meV, with a slope of −0.672 meV/K."]}, "run_times": {"this_calculation": ["Our DFT code, r²SCAN single point (3 atoms, 243 k-points): 2 s on 4 vCPUs (Intel Xeon).", "Our DFT code, r²SCAN DFPT permittivity and Born charges with their ground state (3 atoms, 243 k-points, 400-point k-mesh for the field's response in a reduced basis): 28 s on 4 vCPUs (AMD EPYC 9R45).", "The learned potential PET-OMAD, relaxation, and quasi-harmonic phonons in supercells (3-atom unit cell): 35 s on 4 vCPUs (AMD EPYC).", "Our DFT code, r²SCAN+rVV10 single point with band energies, 3 runs (3 atoms, 196 k-points): from 3 s (bands at 1 k-point) to 7 s (bands at 21 k-points) on 4 vCPUs (Intel Xeon), summing to 14 s."]}}